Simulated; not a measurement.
{"formula": "NaCoVSe3", "space_group": "P2_1/m", "property": "plasma frequency and Fermi velocity", "method": {"name": "r²SCAN", "program": "The DFT code and BoltzTraP2 26.3.1", "known_error": "In our tests on 28 metals, its plasma frequencies missed the measured ones by 13% in the median and were mostly too high, most of all in the magnets Fe and FeSn, at 1.7 and 2.6 times the measured."}, "notes": ["BoltzTraP2 interpolated the bands from 637 irreducible k-points. The sums over the Fermi surface are at 300 K, without spin–orbit coupling. The plasma frequency is Drude's, unscreened. All electrons are taken to have one mean free path λ, which isn't calculated. Correlations that make electrons heavier are left out.", "These are the figures of the magnetic order that is given, and can change much with that order.", "The remaining notes are on the crystal's structure and ground state.", "Without a U, r²SCAN can turn an insulating sulfide or selenide with moments into a metal, as r²SCAN did GaV₄S₈ in our tests, though most such metals had no gap in HSE06 either.", "r²SCAN can give a metal moments that are too large, or that the real one lacks, and can choose the wrong order."], "caution": "Some of these results are doubtful; see the notes after them.", "values": {"plasma_frequency_eV": 1.28, "rms_fermi_velocity_1e5_m_per_s": 2.19, "resistivity_times_mean_free_path_1e-16_ohm_m2": 79.7, "lowest_plasma_frequency_eV": 0.33, "highest_plasma_frequency_eV": 1.82, "resistivity_times_mean_free_path_along_best_axis_1e-16_ohm_m2": 41.4, "resistivity_times_mean_free_path_along_worst_axis_1e-16_ohm_m2": 532, "spin_polarisation_of_current_percent": 60}, "structure": {"cell": {"a": 7.782, "b": 3.595, "c": 9.317, "beta": 110.21}, "sites": [["Na", "2e", 0.2558, 0.25, 0.2287], ["Co", "2e", 0.4233, 0.25, 0.8985], ["V", "2e", 0.8107, 0.25, 0.3335], ["Se", "2e", 0.4084, 0.25, 0.6434], ["Se", "2e", 0.7506, 0.25, 0.0462], ["Se", "2e", 0.9422, 0.25, 0.6316]], "relaxed_in": "r²SCAN", "starting_structure": "a calculated one from the Open Quantum Materials Database"}, "ground_state": {"method": "r²SCAN", "program": "dft", "energy_above_hull_meV_per_atom": 24, "magnetic_order": "ferrimagnetic"}, "notes_on_the_results": {"notes": ["The plasma frequency is 1.82 eV along b, 1.21 at 2° from [101] and 0.33 at 9° from [10−1], with a root mean square of 1.28.", "The resistivity times λ is 41.4 × 10⁻¹⁶ Ω m² along b, 86.4 at 3° from [101] and 532 at 8° from [10−1], with a harmonic mean of 79.7.", "The mean plasma frequency is 1.14 eV for the majority spin and 0.57 eV for the minority spin, which add in squares. In these sums the two spins have 0.10 and 0.17 states per eV and atom, with root-mean-square velocities of 3.25 and 1.23 × 10⁵ m/s. With one relaxation time, the current's spin polarisation is 60%, in favour of the majority spin.", "In this method it has few carriers, whose number rests on a slight overlap of the bands, so these figures are only rough."]}, "run_times": {"this_property": ["r²SCAN single point with band energies, 5 runs (12 atoms, 384 k-points, spin-polarised): from 38 s (bands at 320 k-points) to 88 s (bands at 637 k-points) on 16 vCPUs, summing to 4.9 min.", "BoltzTraP2, band interpolation and Boltzmann transport, 3 runs (12 atoms, 10 bands): from 3 s (234 irreducible k-points) to 5 s (637 irreducible k-points) on 4 vCPUs (AMD EPYC), summing to 12 s.", "Together these used 79 vCPU-minutes."]}}